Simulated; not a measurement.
{"film": "amorphous Ga₂O₃", "defect": "one added H", "series": "Added H atoms in amorphous Ga₂O₃, from site to site", "method": "Plane-wave PAW DFT in our DFT code, at the one k-point (¼, ¼, ¼) and at the film's own fixed lattice. r²SCAN found the structures, with the middle of a smooth cutoff at 330 eV in the searches and then at 540 eV. HSE06, DD-PBE0 and HISS are single points at those structures, at 510 eV. DD-PBE0 has 1/ε∞ = 0.307 of exact exchange, by the film's calculated ε∞, and HISS is a double range-separated hybrid. An even number of electrons was relaxed without spin, and then tested for a lower magnetic state in r²SCAN, but in the hybrids only at saddles with a narrow gap. \"HSE06, relaxed\" is no single point, but has each structure converged again in HSE06. At each charge DFT relaxed starting structures about the site, and for a full shell that stayed there a learned potential proposed more. The lowest form at the site was taken, which needn't be the lowest in the cell. Where hops were searched, it then settled, step by step, into any lower minimum that it reaches with its electrons kept, either over less than 0.2 eV or, if that minimum is no hop away, by a way no higher than its lowest hop. Values are for the settled form unless they say otherwise. H was searched throughout one sphere, of radius 3.5 Å about an O, so its forms lie at different places. At +1 it's a hydroxyl. At −1 it was searched as H⁻ on metal, and separately as a hydroxyl beside two electrons that metals trap within 4.2 Å of the H, and a level takes the lower of those in each method unless it says otherwise. That second search mostly began by drawing two metals together as the O between them made way. It had no learned potential, hops or settling, so how fast its form arises is unknown, and charge 0 wasn't started from it. A hop moves an O or H by over 1.5 Å to another site, or changes what an H is bonded to. It keeps any trapped electrons at every minimum and saddle on its way, and in r²SCAN has a barrier back of at least 0.15 eV. Its barrier is r²SCAN's highest saddle over the start, with no zero-point energy or correction for images. Where it has several, those within 0.1 eV of that one were tested too, and some lower ones, as where its prefactor is large. Its rate adds the waiting time over any of them that lengthens the wait by a quarter or more in some method. An untested one may still be the slowest. A rate is along that one way, and counts no time in any minimum but the start. A hop's end may fall further. A single hop may be undone, so these aren't the activation energies of diffusion. Climbing-image nudged elastic bands (NEBs) ran towards the likeliest neighbouring minima. A saddle was sought at each hump, and any that converged was relaxed down both sides, until saddles, or NEBs with no hump, joined the two ends, or a few rounds had run. The lowest hops found are given, with each sort of end in turn. Rates are from harmonic transition-state theory with quantum modes and no thermal expansion, times Skodje and Truhlar's tunnelling factor for a parabolic barrier. A prefactor is one saddle's rate divided by exp(−barrier/kT), so it includes the zero-point energy, which the barrier leaves out. Every method's rate has r²SCAN's prefactor, in which any other mode within 15 cm⁻¹ of zero counts as 15. The modes are the whole cell's, at the lower cutoff. Structures and charges are r²SCAN's. In, Ga and Zn count as bonded to O within 2.65, 2.35 and 2.5 Å, and to H within 2.45, 2.2 and 2.25. A bond to O is broken or made if it passes that by 0.15 Å on both sides. Coordinates are in Å from the O, the vacant site, the H or the middle of two H.", "film's_making": "The film is modelled by 8 cubic, periodic and stoichiometric cells of 180 atoms, with no surface and no hydrogen of their own. A learned potential cooled each from a melt, at 10 K/ps from 1,900 to 700 K, at no pressure. r²SCAN relaxed the cells to zero pressure, though a cube keeps a shear stress of about 1 GPa, and aged them: it put a vacancy (neutral, and +2) or a proton at each O, or a hydride beside each metal atom, relaxed, undid that and relaxed again, and kept any form that was over 0.04 eV lower with no O–O or metal–metal bond. A wider search can still find lower ones. A sputtered or ALD film isn't made so, and its structure may differ.", "known_errors": "At 34 sites r²SCAN's search was repeated with twice the effort and another seed. Of their 50 lowest barriers, 37 stayed within 0.05 eV. The rest moved by a median of 24%, and three several-fold, mostly as the defect began in another form. At the full cutoff and with opposite finite differences, 12 hops' r²SCAN prefactors moved by 0.08 of a decade (root mean square; 20%), but the harmonic approximation itself wasn't tested. Converged again in cells eight times as large, in r²SCAN at the lower cutoff, 61 barriers moved by 0.10 eV (root mean square; 12% of their mean), and most where the defect rearranges the film widely. Nine more had saddles whose filled level lay over r²SCAN's conduction edge or within 0.3 eV of it, and at least four of those ionised. Even with their electrons kept at the defect, the nine fell by 25% on average (17% in HSE06 at those structures), and two by over 75%. At the same structures, 31 r²SCAN barriers differed in VASP by 0.05 eV (root mean square; 6%). Against the RPA at the same structures, 36 barriers of defects with H were on average 12% lower in r²SCAN, and 7 to 8% in HSE06 and DD-PBE0, while HISS's scattered by 12%. For 24 of bare vacancies, the root mean square difference was 5% in HSE06 and DD-PBE0, 10% in r²SCAN and 14% in HISS. ", "lab_check": "We found no measurement of single hops in a film, or of H⁻'s, so only H⁺'s long-range diffusion was tested. For H⁺ in crystalline In₂O₃, HSE06's diffusivity at 450 °C was 6 times the measured one, within our bar of 30 times, but its activation energy was 44% (0.21 eV) too high, which misses our bar of 25%. In amorphous InGaZnO₄, HSE06's diffusivity (a geometric mean of eight cells) was off from four measured ones by a factor of 12 (from the logarithms' root mean square), within the bar of 30, being about 12 times too low at 100 °C and 19 times too high at 400. Its activation energy was 54% (0.44 eV) over the slope through those four, which misses the bar of 25%, and the other methods' were 46 to 68% over. The search was widened after the first comparison, in which HSE06 had a factor of 14 and 61%. The four are from one study, by way of a later paper's figure, of films rich in H whose ratio we took to be 1:1:1, and don't lie on one line: deuterium's slope up to 200 °C is 0.89 eV, and H's from 300 °C is 1.29. In crystalline ZnO, where we set no bar as measured slopes disagree, HSE06's diffusivity at 300 °C was about 85 times two measured ones, which traps may lower. Models of films' anneals and transistors' drift that were built on like calculations have missed their tests against measurements.", "cell": {"atoms": "Ga72 O108", "side_Å": 12.8, "film's_density_g/cm³": 5.26}, "site": "cell 7, site 166, an O that was chosen at random, apart from its cell's others", "charges": [{"charge": "+1", "start": {"hydrogen_is": "a hydroxyl", "hydrogen": [{"nearest_O_Å": 0.978, "next_O_Å": 1.91, "between_those_O_Å": 2.89, "nearest_O's_metals": "Ga at 1.88 Å (4 O), Ga at 1.96 Å (6 O)", "Bader_charge_e": 0.6}]}, "search": "18 relaxations at neighbouring places, 23 NEBs and 24 saddles", "hops": [{"hop": "the proton moves to another O", "saddles_on_the_way": 1, "H_moves_Å": [1.42], "film's_change": {"furthest_move": "Ga by 0.53 Å", "move_over_0.5_Å": "1 Ga", "bonds_broken": "2 Ga–O", "bonds_made": "2 Ga–O"}, "saddle": {"its_unstable_mode_moves_most": "H", "hydrogen": [{"nearest_O_Å": 1.188, "next_O_Å": 1.25, "between_those_O_Å": 2.41, "nearest_O's_metals": "Ga at 1.86 Å (5 O), Ga at 1.87 Å (4 O)", "Bader_charge_e": 0.61}], "atoms_within_3.5_Å_of_the_moving_H_xyz": "H 0.00 0.00 0.00; O 0.48 -1.08 -0.13; O -0.45 1.05 0.52; Ga 0.22 -1.03 1.72; Ga 0.43 2.07 -0.83; O 2.08 1.32 -0.45; O -0.24 1.11 -2.29; Ga 2.08 -1.77 -0.81; O -1.75 -2.05 0.99; O 1.85 -0.18 2.20; Ga -1.78 0.11 -2.30; Ga -1.61 1.39 2.02; O -0.96 -0.22 2.88; Ga 2.69 1.14 1.26; Ga -1.37 -2.88 -0.70; O -1.71 -1.76 -2.18; O -3.19 0.53 -1.20", "imaginary_wavenumber_cm⁻¹": 923}, "end": {"hydrogen_is": "a hydroxyl", "hydrogen": [{"nearest_O_Å": 0.987, "next_O_Å": 1.73, "between_those_O_Å": 2.69, "nearest_O's_metals": "Ga at 1.97 Å (5 O), Ga at 2.00 Å (5 O)", "Bader_charge_e": 0.6}]}, "end_over_the_start_eV": {"r²SCAN": 0.52, "HSE06": 0.55, "DD-PBE0": 0.58, "HISS": 0.64, "HSE06, relaxed": 0.55}, "barrier_eV": {"r²SCAN": 0.78, "HSE06": 0.81, "DD-PBE0": 0.85, "HISS": 0.92, "HSE06, relaxed": 0.81}, "barrier's_range_across_methods": {"eV": 0.15, "percent_of_their_mean": 17}, "zero-point_change_eV": -0.15, "rates": {"100 °C": {"prefactor_THz": 1400.0, "log10_of_the_rate_per_second": {"r²SCAN": 4.6, "HSE06": 4.2, "DD-PBE0": 3.7, "HISS": 2.6, "HSE06, relaxed": 4.2}, "range_in_decades": 2.0, "H's_rate_over_D's": 4.6}, "250 °C": {"prefactor_THz": 360.0, "log10_of_the_rate_per_second": {"r²SCAN": 7.1, "HSE06": 6.8, "DD-PBE0": 6.4, "HISS": 5.6, "HSE06, relaxed": 6.7}, "range_in_decades": 1.4, "H's_rate_over_D's": 3.0}, "400 °C": {"prefactor_THz": 180.0, "log10_of_the_rate_per_second": {"r²SCAN": 8.4, "HSE06": 8.2, "DD-PBE0": 7.9, "HISS": 7.3, "HSE06, relaxed": 8.2}, "range_in_decades": 1.1, "H's_rate_over_D's": 2.4}}}, {"hop": "the proton moves to another O", "saddles_on_the_way": 2, "H_moves_Å": [2.39], "film's_change": {"furthest_move": "O by 0.47 Å", "bonds_broken": "1 Ga–O", "bonds_made": "2 Ga–O"}, "saddle": {"its_unstable_mode_moves_most": "H", "hydrogen": [{"nearest_O_Å": 1.188, "next_O_Å": 1.25, "between_those_O_Å": 2.42, "nearest_O's_metals": "Ga at 1.92 Å (4 O), Ga at 2.14 Å (5 O), Ga at 2.17 Å (5 O)", "Bader_charge_e": 0.61}], "atoms_within_3.5_Å_of_the_moving_H_xyz": "H 0.00 0.00 0.00; O -0.95 -0.52 0.48; O 1.16 0.39 -0.25; Ga 1.11 0.95 1.53; Ga -0.57 -1.75 -1.27; Ga 0.18 -1.94 1.61; O 0.71 -2.44 -0.13; O -0.95 -0.31 -2.46; Ga -2.66 0.23 0.97; O 0.56 2.73 0.85; Ga 2.75 -0.26 -0.98; O 1.27 -0.73 2.56; O -0.32 1.26 2.72; Ga -1.01 1.57 -2.48; O -2.42 1.99 -1.36", "imaginary_wavenumber_cm⁻¹": 896}, "end": {"hydrogen_is": "a hydroxyl", "hydrogen": [{"nearest_O_Å": 0.976, "next_O_Å": 2.17, "between_those_O_Å": 2.99, "nearest_O's_metals": "Ga at 1.91 Å (4 O), Ga at 2.04 Å (5 O)", "Bader_charge_e": 0.59}]}, "end_over_the_start_eV": {"r²SCAN": 0.71, "HSE06": 0.75, "DD-PBE0": 0.78, "HISS": 0.85, "HSE06, relaxed": 0.76}, "barrier_eV": {"r²SCAN": 0.93, "HSE06": 0.94, "DD-PBE0": 0.96, "HISS": 0.99, "HSE06, relaxed": 0.94}, "barrier's_range_across_methods": {"eV": 0.05, "percent_of_their_mean": 6}, "zero-point_change_eV": -0.12, "other_saddles_that_slow_it": [{"over_r²SCAN's_highest_eV": {"r²SCAN": -0.13, "HSE06": -0.12, "DD-PBE0": -0.14, "HISS": -0.16}, "imaginary_wavenumber_cm⁻¹": 50, "zero-point_change_eV": 0.0, "prefactor_THz": {"100 °C": 1.4, "250 °C": 1.4, "400 °C": 1.4}}], "rates": {"100 °C": {"prefactor_THz": 87.0, "log10_of_the_rate_per_second": {"r²SCAN": 1.0, "HSE06": 0.9, "DD-PBE0": 0.7, "HISS": 0.5, "HSE06, relaxed": 0.8}, "range_in_decades": 0.5, "H's_rate_over_D's": 2.0}, "250 °C": {"prefactor_THz": 31.0, "log10_of_the_rate_per_second": {"r²SCAN": 4.2, "HSE06": 4.1, "DD-PBE0": 4.0, "HISS": 3.8, "HSE06, relaxed": 4.0}, "range_in_decades": 0.4, "H's_rate_over_D's": 1.6}, "400 °C": {"prefactor_THz": 18.0, "log10_of_the_rate_per_second": {"r²SCAN": 5.9, "HSE06": 5.9, "DD-PBE0": 5.8, "HISS": 5.6, "HSE06, relaxed": 5.8}, "range_in_decades": 0.3, "H's_rate_over_D's": 1.5}}, "notes": ["Its rates, and H's over D's (in r²SCAN), count the other saddle given too, while the barrier and the prefactor beside them are those of r²SCAN's highest alone. A height over it is from single points at both saddles, as the search left them, with spin tested only at a narrow gap. Relaxed HSE06 takes HSE06's."]}, {"hop": "the proton moves to another O", "saddles_on_the_way": 1, "H_moves_Å": [2.05], "film's_change": {"furthest_move": "Ga by 0.37 Å", "bonds_made": "3 Ga–O"}, "saddle": {"its_unstable_mode_moves_most": "H", "hydrogen": [{"nearest_O_Å": 1.023, "next_O_Å": 1.62, "between_those_O_Å": 2.53, "nearest_O's_metals": "Ga at 1.95 Å (4 O), Ga at 1.96 Å (4 O)", "Bader_charge_e": 0.63}], "atoms_within_3.5_Å_of_the_moving_H_xyz": "H 0.00 0.00 0.00; O -0.92 -0.24 -0.38; O 0.93 0.03 1.33; Ga -0.90 -1.61 1.02; Ga -1.40 1.62 -0.71; O 1.97 -0.84 -1.03; O 0.17 2.52 -0.60; Ga 2.57 -0.51 0.79; O -1.31 -0.70 2.62; O 0.10 -0.49 -2.99; Ga 1.79 0.37 -2.60; O -0.29 -2.88 -1.31; Ga 0.56 0.54 3.09; Ga -1.42 -1.65 -2.47; O 0.32 -2.73 1.84; Ga 1.55 -2.57 -1.42; O 0.02 2.35 2.43; O -2.78 1.89 0.42; Ga 0.75 3.24 1.01", "imaginary_wavenumber_cm⁻¹": 168}, "end": {"hydrogen_is": "a hydroxyl", "hydrogen": [{"nearest_O_Å": 0.989, "next_O_Å": 1.92, "between_those_O_Å": 2.88, "nearest_O's_metals": "Ga at 1.98 Å (4 O), Ga at 2.06 Å (5 O), Ga at 2.30 Å (6 O)", "Bader_charge_e": 0.61}]}, "end_over_the_start_eV": {"r²SCAN": 0.75, "HSE06": 0.76, "DD-PBE0": 0.78, "HISS": 0.85, "HSE06, relaxed": 0.77}, "barrier_eV": {"r²SCAN": 0.98, "HSE06": 0.99, "DD-PBE0": 1.01, "HISS": 1.08, "HSE06, relaxed": 1.0}, "barrier's_range_across_methods": {"eV": 0.09, "percent_of_their_mean": 9}, "zero-point_change_eV": -0.05, "rates": {"100 °C": {"prefactor_THz": 9.8, "log10_of_the_rate_per_second": {"r²SCAN": -0.3, "HSE06": -0.4, "DD-PBE0": -0.7, "HISS": -1.5, "HSE06, relaxed": -0.5}, "range_in_decades": 1.2, "H's_rate_over_D's": 1.5}, "250 °C": {"prefactor_THz": 6.8, "log10_of_the_rate_per_second": {"r²SCAN": 3.4, "HSE06": 3.3, "DD-PBE0": 3.1, "HISS": 2.5, "HSE06, relaxed": 3.2}, "range_in_decades": 0.9, "H's_rate_over_D's": 1.4}, "400 °C": {"prefactor_THz": 5.6, "log10_of_the_rate_per_second": {"r²SCAN": 5.4, "HSE06": 5.3, "DD-PBE0": 5.2, "HISS": 4.7, "HSE06, relaxed": 5.3}, "range_in_decades": 0.7, "H's_rate_over_D's": 1.3}}}]}, {"charge": "−1", "start": {"hydrogen_is": "H on metal", "hydrogen": [{"nearest_O_Å": 2.298, "its_metals": "Ga at 1.64 Å (5 O), Ga at 2.02 Å (5 O)", "Bader_charge_e": -0.48}]}, "search": "22 relaxations at neighbouring places, 15 NEBs and 19 saddles", "ionising": "It can give electrons to the conduction band, as it becomes a hydroxyl. In r²SCAN the lowest such way found has its top 1.23 eV over the start. That is only an upper bound, and has no rate, since the band lies well over its true edge at this k-point. That way is lower than any hop that was found at this charge, so in r²SCAN it would probably ionise first.", "hops": [{"hop": "H moves among the metals", "saddles_on_the_way": 1, "H_moves_Å": [3.73], "film's_change": {"furthest_move": "O by 0.53 Å", "move_over_0.5_Å": "1 O", "bonds_broken": "1 Ga–O", "bonds_made": "1 Ga–O"}, "saddle": {"its_unstable_mode_moves_most": "H", "hydrogen": [{"nearest_O_Å": 2.067, "its_metals": "Ga at 1.56 Å (4 O), Ga at 2.19 Å (4 O)", "Bader_charge_e": -0.46}], "atoms_within_3.5_Å_of_the_moving_H_xyz": "H 0.00 0.00 0.00; Ga 0.13 -1.50 -0.41; O 0.37 2.03 -0.11; Ga 0.80 1.34 1.53; Ga 1.18 1.03 -1.60; O -1.73 -1.42 0.15; O 1.89 -0.64 -1.04; O -0.05 0.03 2.48; Ga -1.47 2.11 -0.29; Ga -1.73 -0.65 1.85; O -2.18 1.20 1.16; O -0.34 -1.95 -2.24; O 0.62 -2.88 0.77; O -2.09 1.27 -1.82; O 2.59 1.02 1.35", "imaginary_wavenumber_cm⁻¹": 262}, "end": {"hydrogen_is": "H on metal", "hydrogen": [{"nearest_O_Å": 2.313, "its_metals": "Ga at 1.68 Å (4 O), Ga at 1.73 Å (4 O)", "Bader_charge_e": -0.48}]}, "end_over_the_start_eV": {"r²SCAN": 0.8, "HSE06": 0.85, "DD-PBE0": 0.9, "HISS": 0.94, "HSE06, relaxed": 0.85}, "barrier_eV": {"r²SCAN": 1.3, "HSE06": 1.31, "DD-PBE0": 1.36, "HISS": 1.41, "HSE06, relaxed": 1.31}, "barrier's_range_across_methods": {"eV": 0.11, "percent_of_their_mean": 8}, "zero-point_change_eV": -0.04, "rates": {"100 °C": {"prefactor_THz": 67.0, "log10_of_the_rate_per_second": {"r²SCAN": -3.8, "HSE06": -3.9, "DD-PBE0": -4.6, "HISS": -5.2, "HSE06, relaxed": -3.9}, "range_in_decades": 1.4, "H's_rate_over_D's": 1.1}, "250 °C": {"prefactor_THz": 63.0, "log10_of_the_rate_per_second": {"r²SCAN": 1.3, "HSE06": 1.1, "DD-PBE0": 0.7, "HISS": 0.2, "HSE06, relaxed": 1.2}, "range_in_decades": 1.0, "H's_rate_over_D's": 1.1}, "400 °C": {"prefactor_THz": 62.0, "log10_of_the_rate_per_second": {"r²SCAN": 4.0, "HSE06": 4.0, "DD-PBE0": 3.6, "HISS": 3.2, "HSE06, relaxed": 4.0}, "range_in_decades": 0.8, "H's_rate_over_D's": 1.1}}}, {"hop": "from H on metal to a hydroxyl", "saddles_on_the_way": 1, "H_moves_Å": [2.3], "film's_change": {"furthest_move": "O by 0.84 Å", "move_over_0.5_Å": "3 O and 1 Ga", "bonds_broken": "6 Ga–O", "bonds_made": "1 Ga–O"}, "saddle": {"its_unstable_mode_moves_most": "H", "hydrogen": [{"nearest_O_Å": 1.263, "next_O_Å": 2.4, "between_those_O_Å": 2.78, "nearest_O's_metals": "Ga at 1.86 Å (4 O), Ga at 1.88 Å (5 O)", "Bader_charge_e": 0.13}], "atoms_within_3.5_Å_of_the_moving_H_xyz": "H 0.00 0.00 0.00; O -0.40 1.20 0.06; Ga 1.01 -1.05 0.83; Ga -1.71 0.68 -1.18; Ga 1.32 1.85 0.36; O 0.06 -0.26 2.38; O -2.35 -0.44 0.62; O 2.45 0.41 0.76; Ga -1.70 0.21 2.21; O -1.50 -0.91 -2.23; O 1.07 -2.30 -1.41; Ga -0.73 -2.62 -1.43; O -0.79 1.48 -2.76; O 1.65 2.52 -1.35; O 1.65 -2.64 1.55", "imaginary_wavenumber_cm⁻¹": 1061}, "end": {"hydrogen_is": "a hydroxyl", "hydrogen": [{"nearest_O_Å": 0.978, "next_O_Å": 1.8, "between_those_O_Å": 2.68, "nearest_O's_metals": "Ga at 1.91 Å (4 O), Ga at 1.92 Å (4 O)", "Bader_charge_e": 0.61}], "trapped_electrons": {"of_the_highest_filled_level": "Ga with 3 O has 26% (and gains 0.83 e), Ga with 4 O has 15% (and gains 0.33 e)", "closest_of_those_metals": "Ga–Ga at 2.55 Å, against 3.28 in the perfect film"}}, "end_over_the_start_eV": {"r²SCAN": 1.86, "HSE06": 1.78, "DD-PBE0": 1.81, "HISS": 1.8, "HSE06, relaxed": 1.78}, "barrier_eV": {"r²SCAN": 2.11, "HSE06": 2.18, "DD-PBE0": 2.26, "HISS": 2.35, "HSE06, relaxed": 2.18}, "barrier's_range_across_methods": {"eV": 0.23, "percent_of_their_mean": 10}, "zero-point_change_eV": -0.06, "rates": {"100 °C": {"prefactor_THz": 570.0, "log10_of_the_rate_per_second": {"HSE06": -14.7, "DD-PBE0": -15.8, "HISS": -16.9, "HSE06, relaxed": -14.6}, "range_in_decades": 2.3, "H's_rate_over_D's": 2.7}, "250 °C": {"prefactor_THz": 300.0, "log10_of_the_rate_per_second": {"HSE06": -6.6, "DD-PBE0": -7.3, "HISS": -8.1, "HSE06, relaxed": -6.5}, "range_in_decades": 1.6, "H's_rate_over_D's": 1.9}, "400 °C": {"prefactor_THz": 230.0, "log10_of_the_rate_per_second": {"HSE06": -2.0, "DD-PBE0": -2.6, "HISS": -3.2, "HSE06, relaxed": -1.9}, "range_in_decades": 1.3, "H's_rate_over_D's": 1.7}}, "notes": ["At the saddle, in r²SCAN, the highest filled level lies over the conduction edge or within 0.3 eV of it, so in a larger cell the band may take its electrons."]}]}], "note_on_the_runs": "A run of rough relaxations has up to four, with the time of all and the steps of the longest.", "run_times": ["rough r²SCAN relaxations of a search, in our DFT code, 11 runs (181 atoms): 165 to 535 s each on 8 vCPUs (AMD EPYC).", "rough r²SCAN bands, with their saddles and descents, in our DFT code, 38 runs (181 atoms): 125 to 4,114 s each on 8 vCPUs (AMD EPYC).", "r²SCAN saddle search and single point, in our DFT code, 6 runs (181 atoms): 327 to 392 s each on 8 vCPUs (AMD EPYC).", "single points in HSE06, DD-PBE0, HISS, with the search for lower states, in our DFT code, 10 runs (181 atoms): 43 to 94 s each on one H200.", "HSE06 saddle search and single point, in our DFT code, 5 runs (181 atoms): 25 to 33 s each on one H200.", "r²SCAN relaxation and single point, in our DFT code, 5 runs (181 atoms): 237 to 275 s each on 8 vCPUs (AMD EPYC).", "HSE06 relaxation and single point, in our DFT code, 5 runs (181 atoms): 22 to 29 s each on one H200.", "the whole cell's rough r²SCAN force constants, by finite differences, in our DFT code, 7 runs (181 atoms): 175 to 233 s each on one H200.", "the whole cell's rough r²SCAN force constants, by finite differences, in our DFT code (181 atoms): 181 s on one H100.", "single points in r²SCAN, HSE06, DD-PBE0, HISS, with the search for lower states, in our DFT code, 2 runs (181 atoms): 39 to 45 s each on one H100."]}